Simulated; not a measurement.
{"formula": "LiEu(SO4)2", "space_group": "P-4n2", "property": "a calculation that gave no result", "of": {"calculation": "magnetocrystalline anisotropy", "settings": {"functional": "r2SCAN", "self-consistent": true}}, "method": {"name": "magnetocrystalline anisotropy, for the crystal as relaxed in r²SCAN", "program": "dft"}, "notes": ["The remaining notes are on the crystal's structure and ground state.", "r²SCAN puts Eu's filled 4f levels too high, which narrows the gap of a compound of divalent Eu or closes it, and its volume can be 5% too small. It also binds trivalent Eu too weakly, by about 0.6 eV for each Eu atom beyond its usual error, in our test against measurement.", "Beside the open 4f shell of trivalent Ce, Eu or Yb, the gap in r²SCAN usually opens at the 4f levels, and was 4 to 8 times too narrow in our tests on five oxides.", "r²SCAN can choose the wrong magnetic order, or give one to a crystal that really has none."], "caution": "The crystal's structure or ground state is in some doubt; see the notes after the results.", "structure": {"cell": {"a": 7.599, "c": 6.142}, "sites": [["Li", "2c", 0, 0.5, 0.25], ["Eu", "2d", 0, 0.5, 0.75], ["S", "4f", 0.2214, 0.2786, 0.25], ["O", "8i", 0.0949, 0.798, 0.678], ["O", "8i", 0.097, 0.3248, 0.0702]], "relaxed_in": "r²SCAN", "starting_structure": "a measured one from the Crystallography Open Database"}, "ground_state": {"method": "r²SCAN", "program": "dft", "energy_above_hull_meV_per_atom": 128, "magnetic_order": "ferromagnetic", "kind_of_order_is_decided_in_this_method": false}, "notes_on_the_results": {"notes": ["The anisotropy is not settled, since the spins' response to spin–orbit coupling comes out unstable. An unstable response may be the method's fault, or the calculated collinear order may be no minimum.", "The remaining notes are on the crystal's structure and ground state.", "Its volume ends 9% larger than in the measured structure from which it began, which is beyond the usual error.", "The crystal's relaxation began in space group Pnn2 with 24 atoms in the primitive cell, and ended within 0.03 Å of the higher symmetry of space group P-4n2.", "Its Eu has a moment of about 6 μB, which marks it as trivalent, or nearly so. The real trivalent ion has no moment in its ground state, since its orbital moment, which is left out here, cancels its spin. r²SCAN also puts its one empty majority-spin 4f level at or just above the Fermi level, which closes any real gap or makes it far too narrow.", "The magnetic order is undecided, since the lowest states are too close to rank with confidence.", "The gap depends on the order: in r²SCAN and on the same k-points, another state, with opposed spins and no net moment, has a gap that is 0.06 eV wider."]}, "run_times": {"this_calculation": ["r²SCAN single point with force-theorem magnetic anisotropy, stopped by an error, 3 runs (24 atoms, 54 k-points, spin-polarised): 91 s to 2.1 min each on 16 vCPUs (AMD EPYC), summing to 5.7 min."]}}